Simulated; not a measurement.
{"material": "amorphous C₉₁H₉ at 3.464 g/cm³", "family": "covalent amorphous films", "design": {"base": "C", "second": "H", "second_percent": 9, "third": null, "third_percent": 0, "fourth": null, "fourth_percent": 0, "packing": 105}, "nominal_atomic_percent": {"C": 91.0, "H": 9.0}, "method": "One cell of this glass, which learned potentials quenched from the melt and DFT then relaxed. One cell's values scatter about the glass's. Springs hindered gas molecules from forming while it was hot, and where there is Si they also hinder any O from bonding to C or H. The density is an input. So fast a quench leaves far more dangling bonds than a real film has, and the composition may really crystallise or unmix. VASP then calculated the cells in r²SCAN+rVV10 at one k-point, without spin. A cell counts as relaxed if no force is over 0.15 eV/Å. A learned potential proposes how the ions follow a strain or a field, and directions in which it slides are pinned. That can leave one cell's modulus a fifth too high. The moduli are Voigt's averages, an upper bound. Neighbours are counted within 0.4 Å of the sum of their covalent radii but not across four-membered rings, and their means are over the atoms other than hydrogen. The mean bond length averages each kind of bond's median, and leaves out bonds to hydrogen. The formation energy is from the elements' crystals and molecules, whose runs had their own cutoff and k-meshes, with no correction. The electrons' responses are plain r²SCAN's. The spectrum is of independent electrons on a finer mesh, with the empty bands raised by HSE06's shift. The index is at 633 nm, from ε∞ in a finite field, with that spectrum's dispersion. A defect's absorption can pull a cell's index below √ε∞.", "check_against_measurements": {"summary": "Against measurements on deposited films, at their measured densities, this method's mean error, and its root-mean-square error in a change, were: Young's modulus 15% high and 31% (9 cases, and 4 with no value); index 31% high and 76% (10 cases, and 7 with no value); dielectric constant κ 4% low and 23% (13 cases, and 1 with no value). Over amorphous materials of all sorts, they were 1% high and 2% for 50 bond lengths, and 1% high and 13% for 53 coordination numbers. The index did no better than predicting no change. No formation energy or thermal conductivity was compared.", "properties": {"Young's modulus": {"bar": "missed, with an error in a change of 31%, against a bar of 22% and 143% for predicting no change", "least_change_taken_as_resolved": "37%"}, "dielectric constant κ": {"bar": "missed, with an error in a change of 23%, against a bar of 15% and 40% for predicting no change", "least_change_taken_as_resolved": "27%"}, "mean bond length": {"bar": "missed, with an error in a change of 2.7% among films, against a bar of 2% and 22% for predicting no change", "least_change_taken_as_resolved": "4%"}, "mean coordination number": {"bar": "missed, with an error in a change of 13% (15% among films), against a bar of 10% and 69% for predicting no change", "least_change_taken_as_resolved": "17%"}}, "failed": {"refractive index": "an error in a change of 76%, against a bar of 3.5% and 18% for predicting no change"}}, "atoms_in_the_cell": {"C": 98, "H": 10}, "density_g_per_cm3": 3.464, "youngs_modulus_gpa": 966.465, "mean_coordination": 3.898, "mean_bond_length_angstrom": 1.497, "formation_energy_ev_per_atom": 0.567, "pressure_gpa": 49.535, "bulk_modulus_gpa": 504.257, "shear_modulus_gpa": 409.323, "hse06_gap_between_levels_at_gamma_ev": 0.316, "failures": ["It gave no response to a field. Its gap in r²SCAN is under 0.25 eV, which is too narrow for a finite field."], "structure_from_the_learned_potential": {"cubic_cell_side_angstrom": 8.287, "positions_angstrom": {"C": [[6.006, 6.236, 0.035], [0.059, 6.208, 6.986], [7.081, 1.858, 3.574], [5.339, 1.877, 0.313], [6.982, 5.272, 4.825], [0.448, 1.509, 1.912], [2.168, 0.202, 6.92], [0.271, 1.887, 3.357], [3.343, 0.88, 6.46], [0.703, 3.308, 3.622], [7.009, 0.114, 7.697], [6.281, 2.462, 2.492], [2.953, 4.414, 6.436], [3.096, 1.151, 2.961], [7.113, 5.634, 0.708], [0.071, 5.58, 2.713], [2.163, 3.452, 3.347], [4.998, 6.805, 2.167], [2.262, 4.627, 2.317], [5.677, 8.035, 5.102], [0.539, 5.565, 8.193], [3.413, 0.616, 5.083], [1.558, 2.377, 1.419], [1.13, 2.834, 6.052], [5.932, 6.074, 2.785], [2.596, 3.126, 5.835], [0.161, 7.22, 4.82], [5.255, 2.249, 5.064], [4.567, 1.172, 3.149], [0.996, 5.23, 4.949], [6.297, 7.777, 6.526], [6.737, 4.178, 6.604], [2.805, 4.136, 7.9], [5.678, 1.828, 7.344], [3.635, 4.455, 1.774], [2.045, 0.519, 0.05], [2.981, 2.922, 4.447], [7.819, 2.429, 7.929], [4.906, 2.544, 6.418], [0.844, 0.438, 6.604], [3.946, 7.502, 0.18], [3.629, 5.013, 0.449], [1.224, 3.864, 1.44], [2.645, 2.4, 2.342], [6.455, 0.008, 0.876], [4.571, 4.607, 4.488], [1.438, 6.073, 2.199], [7.229, 3.4, 1.817], [4.328, 4.78, 5.969], [7.162, 8.104, 5.314], [0.978, 7.854, 0.451], [4.929, 6.745, 4.894], [2.676, 7.587, 4.865], [1.516, 7.577, 2.651], [4.494, 3.174, 4.187], [2.35, 7.138, 6.264], [7.387, 7.709, 1.929], [3.819, 7.171, 2.803], [8.19, 5.86, 4.171], [1.224, 4.213, 8.262], [1.518, 6.433, 0.646], [1.823, 2.019, 0.036], [3.252, 0.34, 0.829], [7.23, 6.211, 2.044], [4.626, 6.182, 6.285], [7.263, 3.773, 5.259], [0.473, 8.259, 1.775], [3.11, 2.643, 8.005], [3.472, 2.282, 6.664], [1.15, 1.105, 4.312], [3.029, 6.303, 0.203], [0.091, 4.078, 2.464], [7.04, 1.467, 7.131], [7.105, 3.646, 7.852], [3.51, 6.748, 7.126], [6.333, 1.499, 1.263], [4.823, 0.874, 4.611], [2.599, 1.476, 4.276], [0.868, 2.881, 7.538], [7.41, 1.347, 5.702], [0.998, 6.397, 5.934], [4.882, 2.607, 2.881], [5.961, 6.406, 6.896], [5.288, 7.257, 0.794], [7.662, 2.103, 1.068], [4.014, 2.061, 0.694], [5.247, 3.941, 6.699], [3.901, 2.961, 1.849], [3.702, 6.935, 4.112], [0.585, 1.441, 5.662], [6.884, 4.226, 0.715], [7.048, 5.607, 6.358], [0.078, 7.881, 7.526], [0.463, 3.79, 5.092], [1.313, 7.907, 4.118], [5.692, 5.612, 4.176], [6.723, 2.391, 4.873], [2.867, 8.158, 2.253]], "H": [[4.399, 4.906, 2.354], [5.045, 4.029, 7.737], [3.702, 5.042, 4.006], [6.778, 0.839, 3.618], [6.99, 8.035, 2.87], [5.065, 0.525, 2.479], [4.203, 0.441, 6.932], [2.298, 5.18, 6.182], [1.919, 5.249, 4.397], [4.729, 5.222, 0.173]]}}, "structure_relaxed_by_dft": {"cubic_cell_side_angstrom": 8.287, "positions_angstrom": {"C": [[6.053, 6.221, 0.044], [0.073, 6.27, 6.99], [7.073, 1.859, 3.578], [5.33, 1.857, 0.309], [6.989, 5.279, 4.832], [0.442, 1.516, 1.914], [2.182, 0.196, 6.92], [0.265, 1.883, 3.361], [3.348, 0.888, 6.462], [0.7, 3.305, 3.624], [7.007, 0.112, 7.698], [6.273, 2.463, 2.498], [2.952, 4.416, 6.434], [3.105, 1.149, 2.96], [7.24, 5.65, 0.687], [0.081, 5.583, 2.728], [2.158, 3.458, 3.346], [5.02, 6.796, 2.166], [2.259, 4.631, 2.322], [5.677, 8.047, 5.13], [0.496, 5.584, 8.221], [3.424, 0.62, 5.083], [1.552, 2.376, 1.419], [1.128, 2.836, 6.053], [5.948, 6.056, 2.769], [2.594, 3.129, 5.833], [0.178, 7.227, 4.814], [5.256, 2.253, 5.06], [4.575, 1.168, 3.14], [0.994, 5.217, 4.959], [6.315, 7.78, 6.516], [6.75, 4.183, 6.605], [2.781, 4.141, 7.896], [5.674, 1.822, 7.347], [3.628, 4.452, 1.77], [2.039, 0.514, 0.042], [2.981, 2.926, 4.445], [7.806, 2.439, 7.942], [4.905, 2.549, 6.414], [0.856, 0.419, 6.589], [3.951, 7.495, 0.182], [3.61, 5.007, 0.445], [1.217, 3.869, 1.449], [2.642, 2.403, 2.345], [6.47, 0.008, 0.879], [4.569, 4.609, 4.481], [1.446, 6.077, 2.205], [7.212, 3.417, 1.831], [4.33, 4.778, 5.969], [7.178, 8.116, 5.304], [0.98, 7.853, 0.447], [4.945, 6.743, 4.903], [2.687, 7.588, 4.852], [1.522, 7.578, 2.649], [4.486, 3.173, 4.185], [2.361, 7.133, 6.249], [7.397, 7.722, 1.94], [3.823, 7.157, 2.794], [8.196, 5.859, 4.176], [1.21, 4.218, 8.265], [1.525, 6.435, 0.655], [1.811, 2.018, 0.032], [3.268, 0.359, 0.831], [7.256, 6.218, 2.048], [4.634, 6.176, 6.295], [7.268, 3.777, 5.26], [0.479, 8.269, 1.772], [3.099, 2.64, 8.0], [3.471, 2.29, 6.656], [1.154, 1.104, 4.309], [3.025, 6.306, 0.204], [0.083, 4.079, 2.474], [7.04, 1.467, 7.14], [7.086, 3.654, 7.863], [3.516, 6.754, 7.124], [6.317, 1.494, 1.271], [4.829, 0.878, 4.608], [2.603, 1.482, 4.276], [0.85, 2.891, 7.541], [7.415, 1.356, 5.705], [1.012, 6.396, 5.925], [4.872, 2.606, 2.877], [5.971, 6.4, 6.903], [5.306, 7.24, 0.795], [7.646, 2.121, 1.08], [3.999, 2.035, 0.689], [5.258, 3.94, 6.694], [3.891, 2.956, 1.841], [3.72, 6.943, 4.105], [0.586, 1.446, 5.66], [6.859, 4.261, 0.727], [7.059, 5.624, 6.354], [0.073, 7.819, 7.513], [0.463, 3.784, 5.091], [1.329, 7.908, 4.108], [5.695, 5.617, 4.186], [6.725, 2.401, 4.875], [2.874, 8.162, 2.255]], "H": [[4.385, 4.9, 2.358], [5.052, 4.023, 7.728], [3.694, 5.038, 4.008], [6.754, 0.849, 3.637], [7.005, 8.042, 2.884], [5.091, 0.533, 2.464], [4.195, 0.451, 6.956], [2.31, 5.196, 6.181], [1.916, 5.241, 4.406], [4.661, 5.145, 0.156]]}}, "run_times": ["melt and quenches on learned NEPs in LAMMPS, and an anneal on PET-MAD-S 1.6, 6 runs (108 to 110 atoms): 6,392 to 7,489 s each on 4 vCPUs (AMD EPYC).", "r²SCAN+rVV10 relaxation in VASP, 6 runs (108 to 110 atoms): 338 to 1,140 s each on 16 vCPUs (AMD EPYC).", "r²SCAN response to a field in VASP, with no result: 229 s on 16 vCPUs (AMD EPYC).", "r²SCAN+rVV10 elastic constants in VASP, 6 runs (108 to 110 atoms): 714 to 1,072 s each on 16 vCPUs (AMD EPYC, Intel Xeon).", "HSE06 levels in VASP, 4 runs (108 to 110 atoms): 62 to 284 s each on 16 vCPUs (AMD EPYC, Intel Xeon).", "r²SCAN optical spectrum in VASP, 4 runs (108 to 110 atoms): 209 to 346 s each on 16 vCPUs (AMD EPYC, Intel Xeon).", "r²SCAN response to a field in VASP, 3 runs (109 to 110 atoms): 272 to 1,125 s each on 16 vCPUs (AMD EPYC, Intel Xeon).", "r²SCAN+rVV10 force constants in VASP, 2 runs (109 to 110 atoms): 323 to 748 s each on 16 vCPUs (AMD EPYC, Intel Xeon).", "r²SCAN+rVV10 force constants in VASP, with no result: 341 s on 16 vCPUs (AMD EPYC)."]}